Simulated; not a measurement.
{"formula": "C22H22MnN8O6S2", "space_group": "P-1", "property": "relaxed structure and formation energy", "method": {"name": "r²SCAN+rVV10", "program": "dft", "known_error": "On molecular and organic crystals with hydrogen in our tests, none with a Hubbard U, it put 14 formation energies 0.1 eV per atom below their measured enthalpies, and made volumes 5% too small, on average. Its competing phases and elements may have used any of our builds. Put on one zero, their energies agreed within 0.13 meV per atom in nine of ten, but about one magnetic run in fifty ended in another state."}, "notes": ["The hull is built from a list of measured and predicted phases of these elements, in the same method. Most of those were relaxed by a learned potential and then loosely by DFT, which in a few left the potential's cell as it was.", "In our tests the cohesive energies of 22 transition metals missed by 0.4 eV per atom on average, and a compound carries its elements' errors in proportion.", "The formation energy leaves out zero-point energy, which matters with so much hydrogen, and in our tests those of compounds rich in N–H bonds lay 0.06 to 0.19 eV per atom below their measured enthalpies.", "An organic compound can lie far above the hull and still keep, since its bonds change only over high barriers.", "The groups are judged by their atoms' distances, and leave out bonds to metals.", "A label such as C1 counts that element's sites, in the structure's order.", "Our list of phases has no other structure of this formula, so none was compared.", "Without a U, the gap in r²SCAN+rVV10 of a compound with moments on an open d shell can be several times too narrow.", "r²SCAN+rVV10 can choose the wrong magnetic order, or give one to a crystal that really has none."], "caution": "Some of these results are doubtful; see the notes after them.", "values": {"formation_energy_eV_per_atom": -0.258, "energy_above_hull_meV_per_atom": 211, "cohesive_energy_eV_per_atom": 4.95, "band_gap_eV": 1.21, "gap_is_direct": true, "least_direct_gap_eV": 1.21, "density_g_per_cm3": 1.61, "volume_Å3_per_atom": 10.37, "magnetic_order": "ferromagnetic", "kind_of_order_is_decided_in_this_method": false, "net_moment_μB_per_formula_unit": 5.0, "covalent_groups_of_non_metals_per_formula_unit": {"C3H4N2": 4, "C10H6O6S2": 1}, "dimensions_of_bonding": 1, "is_polar": false, "nearest_neighbours_Å": {"N–H": 1.02, "C–H": 1.08, "C–N": 1.32, "C–C": 1.37, "O–S": 1.46, "Mn–O": 2.19}, "neighbours": {"Mn": "2 O at 2.19 Å and 4 N at 2.22 Å [MnO₂N₄ octahedron]", "C1, C4, C7 and C9": "1 H at 1.08 Å, 1 C at 1.37 Å and 1 N at 1.37 to 1.38 Å (C–C–N 106 to 110°)", "C2 and C3": "1 H at 1.08 Å and 2 N at 1.32 to 1.35 Å (N–C–N 111°)", "C5, C6 and C8": "1 H at 1.08 Å and 2 C at 1.37 to 1.42 Å (C–C–C 120 to 121°)", "C10": "3 C (1 at 1.42 and 2 at 1.43 Å)", "C11": "2 C at 1.37 and 1.43 Å (121° apart) and 1 S at 1.78 Å", "O1 and O3": "1 S at 1.46 to 1.47 Å", "O2": "1 S at 1.46 Å and 1 Mn at 2.19 Å (S–O–Mn 154°)", "N1 and N2": "2 C at 1.32 to 1.38 Å (106° apart) and 1 Mn at 2.22 Å", "N3 and N4": "1 H at 1.02 Å and 2 C at 1.35 to 1.37 Å (C–N–C 108°)", "H1, H2, H3, H4, H5, H7, H9, H10 and H11": "1 C at 1.08 Å", "H6 and H8": "1 N at 1.02 Å, facing 1 O at 1.81 Å (N–H···O 156 to 170°)", "S": "3 O (2 at 1.46 and 1 at 1.47 Å) and 1 C at 1.78 Å"}, "lowest_mixture_of_other_formulas": [{"formula": "NH4CH2O2N", "space_group": "Ibam", "share_of_atoms": 0.541, "formation_energy_eV_per_atom": -0.731, "structure_is_from": "the Materials Project"}, {"formula": "C", "share_of_atoms": 0.3}, {"formula": "(NH4)2S", "space_group": "Fm-3m", "share_of_atoms": 0.06, "formation_energy_eV_per_atom": -0.377, "structure_is_from": "OQMD"}, {"formula": "C3H6N6", "space_group": "P2_1/c", "share_of_atoms": 0.055, "formation_energy_eV_per_atom": -0.23}, {"formula": "MnS2", "space_group": "P-3m1", "share_of_atoms": 0.033, "formation_energy_eV_per_atom": -0.8, "structure_is_by_analogy": true}, {"formula": "MnS", "space_group": "F-43m", "share_of_atoms": 0.011, "formation_energy_eV_per_atom": -1.103, "structure_is_from": "the Materials Project"}], "energy_above_that_mixture_meV_per_atom": 211}, "structure": {"cell": {"a": 7.876, "b": 9.708, "c": 9.922, "alpha": 59.76, "beta": 85.48, "gamma": 75.18}, "sites": [["Mn", "1a", 0, 0, 0], ["C", "2i", 0.1416, 0.9438, 0.7111], ["C", "2i", 0.1656, 0.1766, 0.674], ["C", "2i", 0.1808, 0.2572, 0.0122], ["C", "2i", 0.1902, 0.0276, 0.5611], ["C", "2i", 0.2466, 0.6105, 0.621], ["C", "2i", 0.2595, 0.5973, 0.4892], ["C", "2i", 0.3381, 0.0087, 0.1537], ["C", "2i", 0.3959, 0.555, 0.7208], ["C", "2i", 0.4166, 0.1093, 0.1717], ["C", "2i", 0.4233, 0.5293, 0.4493], ["C", "2i", 0.4438, 0.5154, 0.3123], ["O", "2i", 0.1426, 0.4781, 0.2667], ["O", "2i", 0.1801, 0.7563, 0.1386], ["O", "2i", 0.3293, 0.5699, 0.0463], ["N", "2i", 0.1264, 0.0381, 0.7804], ["N", "2i", 0.1905, 0.1023, 0.0536], ["N", "2i", 0.2054, 0.1748, 0.5401], ["N", "2i", 0.315, 0.2659, 0.0812], ["H", "2i", 0.0816, 0.3639, 0.9326], ["H", "2i", 0.1181, 0.8227, 0.7747], ["H", "2i", 0.1644, 0.2796, 0.6889], ["H", "2i", 0.1196, 0.6618, 0.6497], ["H", "2i", 0.1435, 0.6401, 0.4139], ["H", "2i", 0.2175, 0.2757, 0.436], ["H", "2i", 0.2141, 0.9971, 0.4696], ["H", "2i", 0.3351, 0.3718, 0.0685], ["H", "2i", 0.3778, 0.877, 0.2038], ["H", "2i", 0.3855, 0.5666, 0.8242], ["H", "2i", 0.466, 0.9145, 0.7633], ["S", "2i", 0.2606, 0.5852, 0.1802]], "relaxed_in": "r²SCAN+rVV10", "before_relaxation": {"source": "a measured one from the Crystallography Open Database", "space_group": "P-1", "cell": {"a": 8.211, "b": 9.802, "c": 9.862, "alpha": 60.31, "beta": 86.79, "gamma": 74.06}, "sites": [["Mn", "1a", 0, 0, 0], ["C", "2i", 0.1521, 0.9432, 0.7122], ["C", "2i", 0.1529, 0.1784, 0.6752], ["C", "2i", 0.1701, 0.2444, 0.0348], ["C", "2i", 0.1938, 0.0276, 0.5637], ["C", "2i", 0.2591, 0.5933, 0.6336], ["C", "2i", 0.2656, 0.5858, 0.4984], ["C", "2i", 0.3373, 0.007, 0.1445], ["C", "2i", 0.4085, 0.5426, 0.7297], ["C", "2i", 0.4144, 0.1039, 0.1618], ["C", "2i", 0.4239, 0.5266, 0.4518], ["C", "2i", 0.4371, 0.5171, 0.311], ["O", "2i", 0.1439, 0.4816, 0.2735], ["O", "2i", 0.1772, 0.7542, 0.1366], ["O", "2i", 0.3121, 0.5606, 0.0517], ["N", "2i", 0.1254, 0.0396, 0.7816], ["N", "2i", 0.1834, 0.0961, 0.063], ["N", "2i", 0.1943, 0.1769, 0.542], ["N", "2i", 0.3078, 0.2552, 0.0891], ["H", "2i", 0.071, 0.333, 0.992], ["H", "2i", 0.138, 0.837, 0.766], ["H", "2i", 0.147, 0.272, 0.688], ["H", "2i", 0.149, 0.633, 0.662], ["H", "2i", 0.163, 0.62, 0.442], ["H", "2i", 0.203, 0.263, 0.456], ["H", "2i", 0.22, 0.999, 0.486], ["H", "2i", 0.323, 0.346, 0.076], ["H", "2i", 0.368, 0.893, 0.199], ["H", "2i", 0.404, 0.548, 0.821], ["H", "2i", 0.485, 0.93, 0.773], ["S", "2i", 0.2538, 0.583, 0.183]]}}, "measured": ["Measured at 107 K: a = 8.211 Å, b = 9.802 Å, c = 9.862 Å, α = 60.31°, β = 86.79° and γ = 74.06° (Inorganic Chemistry, 2009; COD 4302759). The relaxed volume is 4.2% smaller. In the measured cell, the relaxed fractional coordinates put every atom but H within 0.23 Å of its measured place, and every H within 0.53 Å. A measured place of H is often rough, above all where it was found with X-rays, which hardly see H and put it too near the atom that it is bonded to."], "notes_on_the_results": {"notes": ["DFT reaches this structure both by itself and after a learned potential has taken the relaxation's first steps. No distortion of lower symmetry was looked for, except any that an order of spins or orbitals brings, so the crystal may be unstable against one.", "Through its 2 O and 4 N, Mn shares corners with 2 S. Through its 3 O, S shares a corner with 1 Mn. That count leaves out C.", "The strongest bonds, judged by their lengths, form chains, and the shortest contact between those is O–H at 1.81 Å. Between atoms other than H it is O–N at 2.77 Å.", "The formation energy is relative to antiferromagnetic δ-Mn (lower in r²SCAN+rVV10 than its usual form), graphite, O₂ molecules, N₂ molecules, H₂ molecules and orthorhombic S₈.", "The MnS in the mixture lies 13 meV per atom below its usual form, which is in space group Fm-3m (COD 9008675).", "The magnetic order is undecided, since the lowest states are too close to rank with confidence. The spins lie 7.9 Å or more apart and hardly couple, so they would be paramagnetic at all but the lowest temperatures.", "The band gap is direct, at the zone-boundary point k = (0, 0, 0.5). Both edges of the gap belong to the majority spin. The valence bands are as high at Γ, to within 0.01 eV. Here k is in the reciprocal axes of the conventional cell."]}, "run_times": {"relaxation_and_ground_state": ["The learned potential PET-OMat, first guess at the structure, which DFT may not use (61 atoms): 36 s on 4 vCPUs (AMD EPYC).", "r²SCAN+rVV10 single point, 16 runs (spin-polarised): from 13 s (61 atoms, 18 k-points, light settings) to 29 s (122 atoms, 12 k-points, light settings) on 16 vCPUs (AMD EPYC), summing to 5.1 min.", "r²SCAN+rVV10 relaxation, 5 runs (spin-polarised): from 29 s (61 atoms, 18 k-points, 2 steps) to 1.8 min (122 atoms, 36 k-points, 2 steps) on 16 vCPUs (AMD EPYC), summing to 5.4 min.", "r²SCAN+rVV10 single point with band energies, 2 runs (61 atoms, 72 k-points, spin-polarised): 45 s (bands at 14 k-points) and 68 s (bands at 55 k-points) on 16 vCPUs (AMD EPYC).", "r²SCAN+rVV10 single point, 2 runs (61 atoms, 72 k-points, spin-polarised): 65 to 75 s each on 16 vCPUs (AMD EPYC).", "r²SCAN+rVV10 relaxation, 3 runs (61 atoms, spin-polarised): from 58 s (72 k-points, 2 steps) to 86 s (18 k-points, 14 steps) on 16 vCPUs (AMD EPYC), summing to 3.4 min.", "Together these used 4.9 vCPU-hours."]}}